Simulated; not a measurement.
{"formula": "Cr2Ti7O17", "space_group": "P-1", "property": "relaxed structure and formation energy", "method": {"name": "r²SCAN+U (U = 1 eV on Cr and 1.4 eV on Ti)", "program": "dft", "known_error": "On oxides and halides with a U in our tests, it missed measured formation enthalpies by 0.03 eV per atom and volumes by 1% on average. Its competing phases and elements may have used any of our builds. Put on one zero, their energies agreed within 0.13 meV per atom in nine of ten, but about one magnetic run in fifty ended in another state."}, "notes": ["A learned potential took the relaxation's first steps, and DFT finished it. No distortion of lower symmetry was looked for, except any that an order of spins or orbitals brings, so the crystal may be unstable against one.", "The hull is built from a list of measured and predicted phases of these elements, in the same method. Most of those were relaxed by a learned potential and then loosely by DFT, which in a few left the potential's cell as it was.", "The energies of the metals with a U, and of O₂, F₂ and Cl₂, each have a shift that is fitted to measured formation enthalpies.", "A label such as Cr1 counts that element's sites, in the structure's order.", "The formation energy is relative to Cr's fitted energy, Ti's fitted energy and O₂'s fitted energy.", "Our list of phases has no other structure of this formula, so none was compared.", "Its gap is called direct or indirect in the zone of the magnetic cell, which is twice as large as the crystal's primitive cell and folds its bands.", "In our tests on oxides, the gap in r²SCAN with a U missed measured ones by 0.5 eV on average, and was about as often too wide as too narrow.", "r²SCAN+U can choose the wrong magnetic order, or give one to a crystal that really has none."], "values": {"formation_energy_eV_per_atom": -3.1, "energy_above_hull_meV_per_atom": 23, "band_gap_eV": 1.69, "gap_is_direct": false, "least_direct_gap_eV": 1.76, "density_g_per_cm3": 4.38, "volume_Å3_per_atom": 10.37, "magnetic_order": "antiferromagnetic", "kind_of_order_is_decided_in_this_method": true, "net_moment_μB_per_formula_unit": 0.0, "dimensions_of_bonding": 3, "is_polar": false, "nearest_neighbours_Å": {"Ti–O": 1.87, "Cr–O": 1.93}, "neighbours": {"Cr1 and Cr2": "6 O at 1.93 to 2.06 Å [CrO₆ octahedron, angles 80 to 103°]", "Ti1, Ti2, Ti3, Ti4, Ti5, Ti6, Ti7 and Ti8": "6 O at 1.87 to 2.16 Å [TiO₆ octahedron, uneven bonds, angles 80 to 105°]", "O1": "1 Ti at 1.89 Å and 2 Cr at 1.93 Å", "O2, O3, O5, O6, O7, O8, O9, O11, O13, O15 and O17": "3 Ti at 1.87 to 2.03 Å", "O4": "2 Ti at 1.92 and 1.96 Å and 1 Cr at 1.94 Å", "O10 and O16": "3 Cr at 1.98 to 2.05 Å and 1 Ti at 2.03 Å", "O12": "2 Ti at 1.96 and 2.16 Å and 2 Cr at 2.05 and 2.06 Å", "O14": "2 Ti at 1.93 and 1.94 Å and 1 Cr at 1.94 Å"}, "shortest_distances_of_other_pairs_Å": {"Cr–Cr": 2.62, "Cr–Ti": 2.92, "Ti–Ti": 2.94}, "lowest_mixture_of_other_formulas": [{"formula": "TiO2", "space_group": "I4_1/amd", "share_of_atoms": 0.808, "formation_energy_eV_per_atom": -3.301, "structure_is_from": "the Materials Project"}, {"formula": "Cr2O3", "space_group": "R-3c", "share_of_atoms": 0.192, "formation_energy_eV_per_atom": -2.375, "structure_is_from": "the Materials Project"}], "energy_above_that_mixture_meV_per_atom": 23}, "structure": {"cell": {"a": 5.464, "b": 7.157, "c": 14.658, "alpha": 96.88, "beta": 89.57, "gamma": 108.53}, "sites": [["Cr", "2i", 0.3108, 0.3147, 0.5353], ["Cr", "2i", 0.3227, 0.8136, 0.5368], ["Ti", "1a", 0, 0, 0], ["Ti", "1c", 0, 0.5, 0], ["Ti", "2i", 0.1716, 0.3965, 0.7661], ["Ti", "2i", 0.1719, 0.9017, 0.7673], ["Ti", "2i", 0.2364, 0.4092, 0.3511], ["Ti", "2i", 0.2478, 0.9139, 0.3431], ["Ti", "2i", 0.4157, 0.3009, 0.1182], ["Ti", "2i", 0.4173, 0.7983, 0.1143], ["O", "2i", 0.0411, 0.327, 0.4541], ["O", "2i", 0.0496, 0.6152, 0.7272], ["O", "2i", 0.0588, 0.1352, 0.125], ["O", "2i", 0.1053, 0.2619, 0.6432], ["O", "2i", 0.1239, 0.7864, 0.0375], ["O", "2i", 0.1362, 0.1142, 0.3056], ["O", "2i", 0.195, 0.7618, 0.224], ["O", "2i", 0.2274, 0.5352, 0.8928], ["O", "2i", 0.2863, 0.1864, 0.8072], ["O", "2i", 0.2917, 0.0384, 0.476], ["O", "2i", 0.2926, 0.5136, 0.0791], ["O", "2i", 0.3537, 0.6891, 0.4044], ["O", "2i", 0.3577, 0.1671, 0.9913], ["O", "2i", 0.3867, 0.9506, 0.6614], ["O", "2i", 0.4617, 0.914, 0.8458], ["O", "2i", 0.4625, 0.6057, 0.5726], ["O", "2i", 0.4755, 0.4406, 0.2434]], "relaxed_in": "r²SCAN+U (U = 1 eV on Cr and 1.4 eV on Ti)", "before_relaxation": {"source": "a calculated one from the Open Quantum Materials Database", "space_group": "P-1", "cell": {"a": 5.507, "b": 7.157, "c": 14.668, "alpha": 96.45, "beta": 90.13, "gamma": 109.05}, "sites": [["Cr", "2i", 0.3073, 0.3146, 0.5357], ["Cr", "2i", 0.3203, 0.814, 0.5376], ["Ti", "1a", 0, 0, 0], ["Ti", "1c", 0, 0.5, 0], ["Ti", "2i", 0.1688, 0.3976, 0.7672], ["Ti", "2i", 0.1696, 0.9036, 0.7673], ["Ti", "2i", 0.2391, 0.4107, 0.3498], ["Ti", "2i", 0.25, 0.9113, 0.3426], ["Ti", "2i", 0.4162, 0.2996, 0.1186], ["Ti", "2i", 0.4187, 0.7977, 0.1136], ["O", "2i", 0.0414, 0.3308, 0.4531], ["O", "2i", 0.0498, 0.6158, 0.7286], ["O", "2i", 0.0594, 0.1332, 0.1254], ["O", "2i", 0.1023, 0.2634, 0.6437], ["O", "2i", 0.1261, 0.7877, 0.0367], ["O", "2i", 0.1387, 0.1146, 0.3055], ["O", "2i", 0.1971, 0.7607, 0.223], ["O", "2i", 0.2271, 0.5344, 0.8936], ["O", "2i", 0.2853, 0.1882, 0.8077], ["O", "2i", 0.2899, 0.0383, 0.4754], ["O", "2i", 0.2909, 0.5117, 0.0797], ["O", "2i", 0.3559, 0.6909, 0.4045], ["O", "2i", 0.3572, 0.1691, 0.9911], ["O", "2i", 0.3844, 0.9537, 0.6623], ["O", "2i", 0.4598, 0.9137, 0.8466], ["O", "2i", 0.4636, 0.607, 0.5734], ["O", "2i", 0.4763, 0.4398, 0.2436]]}}, "notes_on_the_results": {"notes": ["Through its 6 O, each Cr shares a face with 1 Cr, edges with 1 Cr and 2 Ti, and corners with 3 Cr (Cr–O–Cr 125 to 128°) and 4 Ti. Through its 6 O, each Ti shares edges with 0 to 2 Cr and 1 to 2 Ti, and corners with 0 to 3 Cr and 5 to 8 Ti (Ti–O–Ti 122 to 131°).", "The TiO₂ in the mixture lies 8 meV per atom below its usual form, which is in space group P4_2/mnm (COD 9001681).", "Occupations of the d shells' natural orbitals, out of 1 for each spin, with U = 1 eV on Cr and 1.4 eV on Ti: Cr1, majority 0.98, 0.97, 0.96, 0.32, 0.31 and minority 0.25, 0.23, 0.11, 0.09 × 2; Cr2, majority 0.98, 0.97 × 2, 0.31, 0.30 and minority 0.24, 0.23, 0.11, 0.09, 0.08; Ti1, 0.31, 0.28, 0.17, 0.16, 0.14 in both spins; Ti2, 0.30, 0.29, 0.16 × 2, 0.13 in both spins. Other sites are left out."]}, "run_times": {"relaxation_and_ground_state": ["The learned potential PET-OMat, first guess at the structure, which DFT may not use (52 atoms): 15 s on 4 vCPUs (AMD EPYC).", "r²SCAN+U single point, 43 runs: from 10 s (52 atoms, 16 k-points, spin-polarised, light settings) to 5.4 min (104 atoms, 48 k-points, spin-polarised) on 16 vCPUs, summing to 30 min.", "r²SCAN+U relaxation, 3 runs (spin-polarised): from 44 s (52 atoms, 18 k-points, 10 steps) to 97 s (104 atoms, 12 k-points, 7 steps) on 16 vCPUs (AMD EPYC), summing to 3.2 min.", "r²SCAN+U single point with band energies, 2 runs (104 atoms, 48 k-points, spin-polarised): 2.9 min (bands at 29 k-points) and 4.7 min (bands at 62 k-points) on 16 vCPUs (AMD EPYC).", "Together these used 11 vCPU-hours."]}}